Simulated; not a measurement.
{"material": "amorphous B₅₃Ca₂₀Si₁₈Al₉ oxide", "family": "silicate glasses and oxynitrides", "design": {"base": "B", "second": "Al", "second_percent": 9, "third": "Si", "third_percent": 18, "fourth": "Ca", "fourth_percent": 20, "nitrogen": 0}, "nominal_atomic_percent": {"Al": 3.61, "B": 21.29, "Ca": 8.03, "O": 59.84, "Si": 7.23}, "method": "The learned potential PET-MAD-S 1.6 cooled 6 melts of about 100 atoms (starting temperature 3000 to 4000 K) at 84 to 110 K/ps, with its pressure corrected to DFT's, to 45% of their starting temperature, and then to 300 K in a few ps. r²SCAN+rVV10 then relaxed each glass's atoms and volume at 0 K. Springs kept the hot anions from pairing. So fast a quench leaves more disorder than a real glass has, and the composition may really crystallise or unmix. VASP then calculated the cells in r²SCAN+rVV10 at one k-point, without spin. A cell counts as relaxed if no force is over 0.15 eV/Å. A learned potential proposes how the ions follow a strain or a field, and directions in which it slides are pinned. That can leave one cell's modulus a fifth too high. The moduli are Voigt's averages, an upper bound. Neighbours are counted within 1.32 times the cation's usual distance to its three nearest anions, and their means are over the cations. The mean bond length averages each kind of bond's median. The formation energy is from the elements' crystals and molecules, whose runs had their own cutoff and k-meshes, with no correction. The electrons' responses are plain r²SCAN's. The spectrum is of independent electrons on a finer mesh, with the empty bands raised by HSE06's shift. Tauc's line is fitted where α is 30,000 to 200,000 per cm, and no gap is given where it ends well below the cells' lowest transitions. The index is at 633 nm, from ε∞ in a finite field, with that spectrum's dispersion.", "check_against_measurements": {"summary": "Against measurements on dense films and bulk glasses of oxides and oxynitrides, this method's mean error, and its root-mean-square error in a change, were: density 1% low and 5% (45 cases); Young's modulus 18% low and 21% (29 cases); index 1% high and 3% (34 cases); dielectric constant κ 3% low and 37% (76 cases); Tauc gap 13% low and 23% (31 cases, and 1 with no value). Over amorphous materials of all sorts, they were 1% high and 2% for 50 bond lengths, and 1% high and 13% for 53 coordination numbers. No formation energy or thermal conductivity was compared.", "properties": {"density": {"bar": "met", "least_change_taken_as_resolved": "12%"}, "Young's modulus": {"bar": "missed, with an error in a change of 21% (23% among films), against a bar of 11% and 64% for predicting no change", "least_change_taken_as_resolved": "26%"}, "refractive index": {"bar": "missed, with an error in a change of 4.1% among films, against a bar of 3.5% and 19% for predicting no change", "least_change_taken_as_resolved": "7%"}, "dielectric constant κ": {"bar": "missed, with an error in a change of 37% (45% among films), against a bar of 15% and 90% for predicting no change", "least_change_taken_as_resolved": "57%"}, "Tauc gap": {"bar": "missed, with an error in a change of 23%, against a bar of 9% and 39% for predicting no change", "least_change_taken_as_resolved": "26%"}, "mean bond length": {"bar": "missed, with an error in a change of 2.7% among films, against a bar of 2% and 22% for predicting no change", "least_change_taken_as_resolved": "4%"}, "mean coordination number": {"bar": "missed, with an error in a change of 13% (15% among films), against a bar of 10% and 69% for predicting no change", "least_change_taken_as_resolved": "17%"}}}, "density_g_per_cm3": {"mean": 2.436, "standard_error": 0.046, "cells": 6}, "youngs_modulus_gpa": {"mean": 57.638, "standard_error": 4.642, "cells": 6}, "refractive_index": {"mean": 1.574, "standard_error": 0.007, "cells": 4}, "static_dielectric_constant": {"mean": 6.063, "standard_error": 0.166, "cells": 4}, "tauc_gap_ev": {"mean": 6.912, "standard_error": 0.105, "cells": 4}, "mean_coordination": {"mean": 4.091, "standard_error": 0.058, "cells": 6}, "mean_bond_length_angstrom": {"mean": 1.802, "standard_error": 0.007, "cells": 6}, "formation_energy_ev_per_atom": {"mean": -2.859, "standard_error": 0.01, "cells": 6}, "reuss_lower_bound_on_youngs_modulus_gpa": 46.488, "neighbours": {"Al": {"O": {"number": 4.364, "median_distance_angstrom": 1.774}}, "B": {"O": {"number": 3.094, "median_distance_angstrom": 1.379}}, "Ca": {"O": {"number": 6.708, "median_distance_angstrom": 2.425}}, "O": {"Al": {"number": 0.267, "median_distance_angstrom": 1.774}, "B": {"number": 1.103, "median_distance_angstrom": 1.379}, "Ca": {"number": 0.897, "median_distance_angstrom": 2.425}, "Si": {"number": 0.479, "median_distance_angstrom": 1.625}}, "Si": {"O": {"number": 4.0, "median_distance_angstrom": 1.625}}}, "spectrum": {"note": "Near and below the gap it includes the defect states that so fast a quench leaves.", "photon_energy_ev": [5.9, 6.4, 6.9, 7.4, 7.9, 8.4, 8.9, 9.4, 9.9], "epsilon_2": [0.003, 0.013, 0.036, 0.102, 0.277, 0.597, 1.086, 1.661, 2.122]}, "notes_on_the_results": {"remarks": ["HSE06's highest filled and lowest empty levels at Γ, which may be a defect's, lie 5.93, 6.30, 5.70, 6.48 eV apart in the cells. It puts the six levels on each side of the gap 1.18 eV further apart, on average, than r²SCAN does.", "Tauc's line is fitted to the cells' mean r²SCAN spectrum of independent electrons, raised by that much, where α is 30,000 to 200,000 cm⁻¹. α first reaches 10,000 cm⁻¹ at 7.10 eV and 100,000 cm⁻¹ at 8.25 eV.", "The cells' own indices are 1.575, 1.566, 1.560, 1.594, and those cells' mean density is 2.456 g/cm³."]}, "run_times": ["melt and quench on the learned potential PET-MAD-S 1.6 (with VASP's single points, to correct its pressure), 6 runs (97 to 102 atoms): 7,643 to 9,325 s each on 4 vCPUs (AMD EPYC).", "r²SCAN+rVV10 relaxation in VASP, 6 runs (97 to 102 atoms): 297 to 2,097 s each on 16 vCPUs (AMD EPYC, Intel Xeon).", "r²SCAN response to a field in VASP, 4 runs (97 to 102 atoms): 864 to 1,399 s each on 16 vCPUs (AMD EPYC, Intel Xeon).", "r²SCAN+rVV10 force constants in VASP, 4 runs (97 to 102 atoms): 444 to 633 s each on 16 vCPUs (AMD EPYC, Intel Xeon).", "r²SCAN+rVV10 elastic constants in VASP, 6 runs (97 to 102 atoms): 593 to 1,195 s each on 16 vCPUs (AMD EPYC, Intel Xeon).", "HSE06 levels in VASP, 4 runs (97 to 102 atoms): 89 to 189 s each on 16 vCPUs (AMD EPYC, Intel Xeon).", "r²SCAN optical spectrum in VASP, 4 runs (97 to 102 atoms): 472 to 707 s each on 16 vCPUs (AMD EPYC)."]}